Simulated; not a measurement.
{"subject": "A step of wet etching: the In–N bond of In(OH)₂(H₂O)–NH₂, attacked in water by H₃PO₄, with 3 further water molecules", "context": "The cluster is a free molecule that stands for one site of InN, with no lattice to hold it. A metal starts with at most four neighbours here, fewer than it has in many solids, and so may react far more easily than its film. Its levels include its uptake of water, which is taken to be fast, so they aren't like for like with a nonmetal's. It can take up only the case's own few waters, which it shares with any second metal, so it may still have too few. The etchant is met in hot phosphoric acid. Clusters and etchants are crossed systematically, so this needn't be a workable etch, and one step's rate isn't a film's etch rate.", "cluster_smiles": "[OH][In:1]([OH])(<-[OH2])[NH2:2]", "etchant_smiles": "[OH:3]P(O)(O)=O", "numbered_atoms": "1 is the centre, 2 leaves it, and 3 or an atom like it attacks. Protons on N, O, S and halogens are free to move, so the names are of the starting forms.", "total_charge": 0, "method": {"search": "A learned potential (OrbMol-v2), with a correction for the solvent that we fitted to DFT, searched at random for the complexes, intermediates and saddles, with protons passing directly or by way of the other molecules. It kept only paths on which the named etchant breaks the named bond, though a water may bind the centre too, and which leave the cluster's other bonds whole. So an attack by another of the molecules, on another bond or on a capping group may be faster. Most of that search ran on a quicker network that we taught to copy the potential, which then refined the lowest. A second search tried more of the waters on each metal, and other ways of sharing them and their protons, at the minima and saddles of the likelier paths, and a third did so again at those that then seemed to decide the barrier. DFT converged those that seemed clearly lower, and ωB97M-V chose among them. B3LYP-D4 binds each of a metal's ligands about 10 kJ/mol more weakly than ωB97M-V. That, and its liking for H₃O⁺, were then allowed for in choosing those forms, the paths and the side wells. All structures are closed shells, so no path by way of radicals, or of the solid's own electrons and holes, was searched.", "structures_and_vibrations": "B3LYP-D4 in PySCF, in a C-PCM continuum of water with SMD's radii (but at least 2 Å for metals), then converged the lowest candidates, followed each saddle downhill to both its ends by relaxations in short steps, and gave the vibrations, by differences of its forces. Its basis is def2-SVP on H to F, and def2-TZVP on heavier atoms without the main groups' f functions, with diffuse functions on N, chalcogens and halogens. Every structure, vibration and energy here is from DFT or beyond. ", "energies": "Final energies are single points by PySCF, in the def2-TZVPD basis with density fitting, in SMD's continuum of water at 25 °C, with SMD18's radii for Br and I and at least 2 Å for each metal. Elements past Kr have def2's scalar-relativistic core potentials, and there is no other relativity, no spin–orbit coupling and no counterpoise correction. The second continuum is C-PCM, with 1.2 times the van der Waals radii (1.32 Å for H, and at least 2.4 Å for metals) and no surface tensions. The values in a vacuum are on the same structures. There most ions with two or more negative charges don't bind their last electrons, which only the basis holds in. CCSD(T) is a composite estimate of its basis limit in a vacuum, with ωB97M-V's solvation energy added: Hartree–Fock in quadruple zeta, MP2's correlation extrapolated from triple and quadruple zeta (both by PySCF), and Psi4's DLPNO-CCSD(T) less its local MP2 in triple zeta, with its normal cut-offs, but for a tight one on pairs and looser ones on triples. The bases are jun-cc-pV(n+d)Z for H, B to F and Al to Cl, cc-pwCVnZ for the d block, and aug-cc-pwCVnZ less its highest diffuse shell for the heavier p block, with core potentials from Cu on. The d block's outer cores and the heavier p block's d shells are correlated, and other cores are frozen. On 14 small reactions of ours, the local approximation was 0.014 eV (0.6% of their mean size) from canonical CCSD(T) on average, and at most 0.04 eV (3%), and bound every complex a little too weakly.", "charges_and_bond_orders": "Charges, Wiberg's bond orders (both in intrinsic atomic orbitals) and frontier levels are ωB97M-V's in SMD. Atoms are numbered by their lines in that point's own structure, and angles are in degrees.", "free_energies": "A free energy adds to each method's energy the zero-point and thermal terms of a rigid rotor and harmonic oscillator, with Grimme's free-rotor entropy for soft modes, at 1 mol/L. Each state is the lowest arrangement that was found for it, with no symmetry number or entropy of conformers, so values are for one bond. Changes of conformer and of hydrogen bonds, the moves of protons away from an intermediate's centre or within the reactants' and products' complexes, and a metal's uptake of water are all taken to be fast.", "barriers_and_rates": "The barrier is the largest rise in free energy along the path, from the separate reactants, their complex, or any intermediate that is reached before that rise's top. B3LYP-D4, with estimated thermal terms, judges which minima off the path are so reached. But where such a minimum seemed deep enough to raise the barrier, and its way in lay within about 30 kJ/mol of that top, ωB97M-V at 25 °C settles it for all methods. Every method's barrier is along the path that is lowest by ωB97M-V, which needn't be its own lowest. Rates are Eyring's, with no tunnelling or recrossing. The continuum is that of pure water at 25 °C at every temperature, which is a rough stand-in for a hot or concentrated bath, and its own entropy is counted in the energy. Bringing molecules together costs a gas's entropy here, so a barrier from the separate reactants probably grows too fast with temperature, by roughly 15 kJ/mol in 100 K, and these rates give no reliable activation energy."}, "known_errors": "These calculations missed their check against measurements, in every method. On 31 measured rates of molecules in water, ωB97M-V's barriers are 13 kJ/mol (17%) off on average, which is over a hundredfold in rate. It orders 49 of 53 clearly different pairs of molecules' rates rightly, but its differences are about as far off as the measured ones are large. Against 19 etch rates of Si, Ge and their compounds, each taken as one site's barrier, it's 27 kJ/mol (30%) off, and orders only 16 of 21 clear pairs rightly, so it doesn't predict selectivities. Its 22 activation energies are 30 kJ/mol (51%) too low on average. No molecule tested an oxidation, fluoride's attack on Si, or any bond of Si or Ge but Si–O, and nothing tested HfO₂, ZrO₂, a low-k film or any III–V compound but AlN. For metals, ωB97M-V's barriers are 15 kJ/mol (29%) too low on average for eight exchanges on dissolved Al and Ga. Against nine etch rates of metals' oxides they are 44 (54%) too low, and order only 8 of 14 clear pairs rightly. In our own tests, three new searches in place of the one, with an earlier and less thorough way of following them up, moved 102 barriers by 4 kJ/mol (6%) on average, 13 of them by over 10, and by at most 26. Converging and vibrating the structures again in a triple-zeta basis on every atom moved 21 smaller cases' barriers by 1.2 kJ/mol (1.4%) on average, and by at most 4. The forces leave out the grid's response. Adding it, on a finer grid, moved 34 structures' free energies by 0.3 kJ/mol on average (0.4% of a typical barrier), and by at most 3.", "separate_reactants": {"about": "The zero of every level is the cluster alone at 1 mol/L, and the etchant together with its waters at 1 mol/L, each in the continuum. The cluster's form has NH₃(In) and OH(In) in place of the named form's NH₂(In) and OH₂(In), since none was found that is clearly lower by ωB97M-V. Its metal has taken up no more water there, so the other levels include any that it then binds.", "cluster": {"centre": "In2", "centre's_charge": 1.64, "centre's_neighbours": [{"atoms": "In2–N1", "group": "NH₃, which leaves", "length_ang": 2.239, "bond_order": 0.36, "charge": -0.82, "hydrogen_bonds_accepted": 0}, {"atoms": "In2–O3", "group": "OH", "length_ang": 2.061, "bond_order": 0.58, "charge": -1.01, "hydrogen_bonds_accepted": 0, "angle_from_the_leaving_atom": 106}, {"atoms": "In2–O4", "group": "OH", "length_ang": 2.062, "bond_order": 0.59, "charge": -1.01, "hydrogen_bonds_accepted": 0, "angle_from_the_leaving_atom": 98}, {"atoms": "In2–O5", "group": "OH", "length_ang": 2.063, "bond_order": 0.58, "charge": -1.01, "hydrogen_bonds_accepted": 0, "angle_from_the_leaving_atom": 107}], "highest_filled_eV": -10.508, "lowest_empty_eV": 0.161}, "etchant_with_its_waters": {"molecules": "H₃PO₄ + 3 H₂O", "highest_filled_eV": -11.023, "imaginary_modes_counted_as_real_per_cm": ["14i"]}}, "mechanism": "binding first: the metal takes a new group, beside its waters or in place of one, and the bond breaks afterwards", "lowest_path_found": [{"point": "the reactants' complex", "molecules": "InH₁₂NO₅²⁺ + HPO₄²⁻ + H₂O", "free_energy_at_25_C_kJ_per_mol": {"ωB97M-V": -56.6, "PBE0-D3(BJ)": -56.6, "r²SCAN-D4": -71.8, "LC-ωPBE-D3(BJ)": -55.1, "ωB97M-V in C-PCM": -55.1}, "energy_without_thermal_terms_by_ωB97M-V_kJ_per_mol": -131.0, "centre": "In2", "centre's_charge": 1.62, "centre's_neighbours": [{"atoms": "In2–N5", "group": "NH₃, which leaves", "length_ang": 2.251, "bond_order": 0.36, "charge": -0.81, "hydrogen_bonds_accepted": 0}, {"atoms": "In2–O1", "group": "OH₂", "length_ang": 2.219, "bond_order": 0.33, "charge": -0.76, "hydrogen_bonds_accepted": 0, "angle_from_the_leaving_atom": 90}, {"atoms": "In2–O3", "group": "OH₂", "length_ang": 2.292, "bond_order": 0.27, "charge": -0.74, "hydrogen_bonds_accepted": 0, "angle_from_the_leaving_atom": 87}, {"atoms": "In2–O4", "group": "OH₂", "length_ang": 2.216, "bond_order": 0.33, "charge": -0.75, "hydrogen_bonds_accepted": 0, "angle_from_the_leaving_atom": 87}, {"atoms": "In2–O11", "group": "OH", "length_ang": 2.102, "bond_order": 0.51, "charge": -0.95, "hydrogen_bonds_accepted": 1, "angle_from_the_leaving_atom": 93}, {"atoms": "In2–O13", "group": "OH₂", "length_ang": 2.224, "bond_order": 0.32, "charge": -0.75, "hydrogen_bonds_accepted": 0, "angle_from_the_leaving_atom": 172}], "imaginary_modes_counted_as_real_per_cm": ["6i"]}, {"point": "saddle 1", "what": "Between the two ends of its descents, In2–O8 forms.", "unstable_mode_per_cm": "74i", "that_mode_mostly_changes": ["In2–O8"], "free_energy_at_25_C_kJ_per_mol": {"ωB97M-V": -31.2, "PBE0-D3(BJ)": -31.2, "r²SCAN-D4": -42.9, "LC-ωPBE-D3(BJ)": -27.9, "ωB97M-V in C-PCM": -35.9}, "energy_without_thermal_terms_by_ωB97M-V_kJ_per_mol": -117.2, "centre": "In2", "centre's_charge": 1.6, "centre's_neighbours": [{"atoms": "In2–N5", "group": "NH₃, which leaves", "length_ang": 2.215, "bond_order": 0.4, "charge": -0.8, "hydrogen_bonds_accepted": 0}, {"atoms": "In2–O1", "group": "OH₂", "length_ang": 2.264, "bond_order": 0.3, "charge": -0.75, "hydrogen_bonds_accepted": 0, "angle_from_the_leaving_atom": 88}, {"atoms": "In2–O3", "group": "OH", "length_ang": 2.107, "bond_order": 0.49, "charge": -0.93, "hydrogen_bonds_accepted": 1, "angle_from_the_leaving_atom": 102}, {"atoms": "In2–O4", "group": "OH", "length_ang": 2.084, "bond_order": 0.53, "charge": -0.92, "hydrogen_bonds_accepted": 1, "angle_from_the_leaving_atom": 119}, {"atoms": "In2–O8", "group": "O(P)", "length_ang": 2.962, "bond_order": 0.09, "charge": -1.04, "hydrogen_bonds_accepted": 2, "angle_from_the_leaving_atom": 160}, {"atoms": "In2–O12", "group": "OH₂", "length_ang": 2.239, "bond_order": 0.3, "charge": -0.75, "hydrogen_bonds_accepted": 0, "angle_from_the_leaving_atom": 102}]}, {"point": "intermediate 1", "what": "an intermediate with the bond whole, and a new group other than water on the metal", "molecules": "InH₁₁PNO₈ + 2 H₂O", "free_energy_at_25_C_kJ_per_mol": {"ωB97M-V": -76.9, "PBE0-D3(BJ)": -68.8, "r²SCAN-D4": -85.5, "LC-ωPBE-D3(BJ)": -70.2, "ωB97M-V in C-PCM": -84.4}, "energy_without_thermal_terms_by_ωB97M-V_kJ_per_mol": -162.2, "centre": "In2", "centre's_charge": 1.57, "centre's_neighbours": [{"atoms": "In2–N5", "group": "NH₃, which leaves", "length_ang": 2.259, "bond_order": 0.35, "charge": -0.81, "hydrogen_bonds_accepted": 0}, {"atoms": "In2–O1", "group": "OH₂", "length_ang": 2.28, "bond_order": 0.28, "charge": -0.74, "hydrogen_bonds_accepted": 0, "angle_from_the_leaving_atom": 94}, {"atoms": "In2–O3", "group": "OH₂", "length_ang": 2.293, "bond_order": 0.26, "charge": -0.74, "hydrogen_bonds_accepted": 0, "angle_from_the_leaving_atom": 93}, {"atoms": "In2–O4", "group": "OH₂", "length_ang": 2.272, "bond_order": 0.29, "charge": -0.75, "hydrogen_bonds_accepted": 0, "angle_from_the_leaving_atom": 176}, {"atoms": "In2–O8", "group": "O(P)", "length_ang": 2.144, "bond_order": 0.4, "charge": -1.04, "hydrogen_bonds_accepted": 0, "angle_from_the_leaving_atom": 86}, {"atoms": "In2–O12", "group": "OH", "length_ang": 2.076, "bond_order": 0.57, "charge": -1.01, "hydrogen_bonds_accepted": 0, "angle_from_the_leaving_atom": 91}]}, {"point": "saddle 2", "what": "Between the two ends of its descents, In2–O10 forms.", "unstable_mode_per_cm": "67i", "that_mode_mostly_changes": ["In2–O10"], "free_energy_at_25_C_kJ_per_mol": {"ωB97M-V": -54.3, "PBE0-D3(BJ)": -51.7, "r²SCAN-D4": -60.8, "LC-ωPBE-D3(BJ)": -49.9, "ωB97M-V in C-PCM": -61.1}, "energy_without_thermal_terms_by_ωB97M-V_kJ_per_mol": -139.6, "centre": "In2", "centre's_charge": 1.59, "centre's_neighbours": [{"atoms": "In2–N5", "group": "NH₃, which leaves", "length_ang": 2.203, "bond_order": 0.4, "charge": -0.81, "hydrogen_bonds_accepted": 0}, {"atoms": "In2–O1", "group": "OH", "length_ang": 2.059, "bond_order": 0.6, "charge": -1.0, "hydrogen_bonds_accepted": 0, "angle_from_the_leaving_atom": 112}, {"atoms": "In2–O3", "group": "OH₂", "length_ang": 2.287, "bond_order": 0.28, "charge": -0.74, "hydrogen_bonds_accepted": 0, "angle_from_the_leaving_atom": 89}, {"atoms": "In2–O4", "group": "OH₂", "length_ang": 2.264, "bond_order": 0.29, "charge": -0.74, "hydrogen_bonds_accepted": 0, "angle_from_the_leaving_atom": 90}, {"atoms": "In2–O9", "group": "O(P)", "length_ang": 2.098, "bond_order": 0.45, "charge": -1.05, "hydrogen_bonds_accepted": 0, "angle_from_the_leaving_atom": 134}, {"atoms": "In2–O10", "group": "O(P)", "length_ang": 2.812, "bond_order": 0.11, "charge": -1.07, "hydrogen_bonds_accepted": 1, "angle_from_the_leaving_atom": 77}]}, {"point": "intermediate 2", "what": "an intermediate with the bond whole, and a new group other than water on the metal", "molecules": "InH₉PNO₇ + 3 H₂O", "free_energy_at_25_C_kJ_per_mol": {"ωB97M-V": -70.4, "PBE0-D3(BJ)": -65.0, "r²SCAN-D4": -77.3, "LC-ωPBE-D3(BJ)": -64.2, "ωB97M-V in C-PCM": -80.1}, "energy_without_thermal_terms_by_ωB97M-V_kJ_per_mol": -150.1, "centre": "In2", "centre's_charge": 1.57, "centre's_neighbours": [{"atoms": "In2–N5", "group": "NH₃, which leaves", "length_ang": 2.239, "bond_order": 0.36, "charge": -0.81, "hydrogen_bonds_accepted": 0}, {"atoms": "In2–O1", "group": "OH", "length_ang": 2.07, "bond_order": 0.58, "charge": -1.0, "hydrogen_bonds_accepted": 0, "angle_from_the_leaving_atom": 105}, {"atoms": "In2–O3", "group": "OH₂", "length_ang": 2.286, "bond_order": 0.28, "charge": -0.74, "hydrogen_bonds_accepted": 0, "angle_from_the_leaving_atom": 89}, {"atoms": "In2–O4", "group": "OH₂", "length_ang": 2.268, "bond_order": 0.28, "charge": -0.74, "hydrogen_bonds_accepted": 0, "angle_from_the_leaving_atom": 91}, {"atoms": "In2–O9", "group": "O(P)", "length_ang": 2.227, "bond_order": 0.34, "charge": -1.06, "hydrogen_bonds_accepted": 0, "angle_from_the_leaving_atom": 151}, {"atoms": "In2–O10", "group": "O(P)", "length_ang": 2.27, "bond_order": 0.3, "charge": -1.03, "hydrogen_bonds_accepted": 1, "angle_from_the_leaving_atom": 87}]}, {"point": "saddle 3", "what": "Between the two ends of its descents, In2–N5 breaks.", "unstable_mode_per_cm": "164i", "that_mode_mostly_changes": ["In2–N5"], "free_energy_at_25_C_kJ_per_mol": {"ωB97M-V": -21.9, "PBE0-D3(BJ)": -9.6, "r²SCAN-D4": -30.1, "LC-ωPBE-D3(BJ)": -10.9, "ωB97M-V in C-PCM": -29.5}, "energy_without_thermal_terms_by_ωB97M-V_kJ_per_mol": -95.6, "centre": "In2", "centre's_charge": 1.56, "centre's_neighbours": [{"atoms": "In2–N5", "group": "NH₃, which leaves", "length_ang": 2.899, "bond_order": 0.12, "charge": -0.83, "hydrogen_bonds_accepted": 1}, {"atoms": "In2–O1", "group": "OH₂", "length_ang": 2.295, "bond_order": 0.26, "charge": -0.72, "hydrogen_bonds_accepted": 0, "angle_from_the_leaving_atom": 64}, {"atoms": "In2–O3", "group": "OH", "length_ang": 2.079, "bond_order": 0.53, "charge": -0.93, "hydrogen_bonds_accepted": 1, "angle_from_the_leaving_atom": 88}, {"atoms": "In2–O4", "group": "OH₂", "length_ang": 2.209, "bond_order": 0.33, "charge": -0.73, "hydrogen_bonds_accepted": 0, "angle_from_the_leaving_atom": 83}, {"atoms": "In2–O9", "group": "O(P)", "length_ang": 2.232, "bond_order": 0.34, "charge": -1.07, "hydrogen_bonds_accepted": 0, "angle_from_the_leaving_atom": 70}, {"atoms": "In2–O10", "group": "O(P)", "length_ang": 2.238, "bond_order": 0.34, "charge": -1.07, "hydrogen_bonds_accepted": 0, "angle_from_the_leaving_atom": 135}, {"atoms": "In2–O12", "group": "OH₂", "length_ang": 2.3, "bond_order": 0.25, "charge": -0.71, "hydrogen_bonds_accepted": 0, "angle_from_the_leaving_atom": 143}]}, {"point": "the products' complex", "molecules": "InH₇PO₈⁻ + NH₄⁺ + 2 H₂O", "free_energy_at_25_C_kJ_per_mol": {"ωB97M-V": -49.4, "PBE0-D3(BJ)": -51.7, "r²SCAN-D4": -62.5, "LC-ωPBE-D3(BJ)": -48.3, "ωB97M-V in C-PCM": -59.6}, "energy_without_thermal_terms_by_ωB97M-V_kJ_per_mol": -133.8, "centre": "In2", "centre's_charge": 1.6, "centre's_neighbours": [{"atoms": "In2–N5", "group": "NH₄, which leaves", "length_ang": 3.917, "bond_order": 0, "charge": -0.62, "hydrogen_bonds_accepted": 0}, {"atoms": "In2–O1", "group": "OH₂", "length_ang": 2.295, "bond_order": 0.27, "charge": -0.75, "hydrogen_bonds_accepted": 0}, {"atoms": "In2–O3", "group": "OH", "length_ang": 2.061, "bond_order": 0.57, "charge": -0.94, "hydrogen_bonds_accepted": 1}, {"atoms": "In2–O4", "group": "OH₂", "length_ang": 2.262, "bond_order": 0.29, "charge": -0.76, "hydrogen_bonds_accepted": 0}, {"atoms": "In2–O8", "group": "O(P)", "length_ang": 2.117, "bond_order": 0.43, "charge": -1.04, "hydrogen_bonds_accepted": 0}, {"atoms": "In2–O12", "group": "OH", "length_ang": 2.069, "bond_order": 0.54, "charge": -0.94, "hydrogen_bonds_accepted": 1}]}], "barrier": {"at_25_C_kJ_per_mol": {"ωB97M-V": 54.9, "PBE0-D3(BJ)": 59.2, "r²SCAN-D4": 55.4, "LC-ωPBE-D3(BJ)": 59.2, "ωB97M-V in C-PCM": 54.9}, "range_over_the_methods_kJ_per_mol": 4.3, "that_range_as_percent_of_ωB97M-V's_barrier": 8, "by_ωB97M-V_it_runs": "from intermediate 1 to saddle 3", "its_parts_by_ωB97M-V_kJ_per_mol": {"energy_in_a_vacuum": 161.6, "the_continuum": -95.0, "zero_point_energy": -8.4, "thermal_enthalpy": 1.5, "minus_T_times_entropy": -4.8}, "the_same_rise_by_the_structures'_B3LYP-D4_kJ_per_mol": 67.2}, "rates": [{"celsius": 25, "barrier_by_ωB97M-V_kJ_per_mol": 54.9, "log10_of_the_rate_per_second_with_1_mol_per_L_of_etchant": {"ωB97M-V": 3.2, "PBE0-D3(BJ)": 2.4, "r²SCAN-D4": 3.1, "LC-ωPBE-D3(BJ)": 2.4, "ωB97M-V in C-PCM": 3.2}}, {"celsius": 80, "barrier_by_ωB97M-V_kJ_per_mol": 54.3, "log10_of_the_rate_per_second_with_1_mol_per_L_of_etchant": {"ωB97M-V": 4.8, "PBE0-D3(BJ)": 4.2, "r²SCAN-D4": 4.8, "LC-ωPBE-D3(BJ)": 4.2, "ωB97M-V in C-PCM": 4.8}}, {"celsius": 160, "barrier_by_ωB97M-V_kJ_per_mol": 53.4, "log10_of_the_rate_per_second_with_1_mol_per_L_of_etchant": {"ωB97M-V": 6.5, "PBE0-D3(BJ)": 6.0, "r²SCAN-D4": 6.5, "LC-ωPBE-D3(BJ)": 6.0, "ωB97M-V in C-PCM": 6.5}}], "another_path": {"mechanism": "binding first: the metal takes a new group, beside its waters or in place of one, and the bond breaks afterwards", "points": ["the reactants' complex", "saddle 1", "intermediate 1", {"point": "saddle 4", "what": "Between the two ends of its descents, In2–O3 forms and In2–N5 breaks.", "unstable_mode_per_cm": "183i", "that_mode_mostly_changes": ["In2–N5"], "free_energy_at_25_C_kJ_per_mol": {"ωB97M-V": -15.6, "PBE0-D3(BJ)": -0.9, "r²SCAN-D4": -21.6, "LC-ωPBE-D3(BJ)": -2.5, "ωB97M-V in C-PCM": -21.0}, "energy_without_thermal_terms_by_ωB97M-V_kJ_per_mol": -97.0, "centre": "In2", "centre's_charge": 1.55, "centre's_neighbours": [{"atoms": "In2–N5", "group": "NH₃, which leaves", "length_ang": 2.847, "bond_order": 0.14, "charge": -0.84, "hydrogen_bonds_accepted": 1}, {"atoms": "In2–O1", "group": "OH₂", "length_ang": 2.334, "bond_order": 0.26, "charge": -0.73, "hydrogen_bonds_accepted": 0, "angle_from_the_leaving_atom": 145}, {"atoms": "In2–O3", "group": "OH₂", "length_ang": 2.353, "bond_order": 0.23, "charge": -0.73, "hydrogen_bonds_accepted": 0, "angle_from_the_leaving_atom": 65}, {"atoms": "In2–O4", "group": "OH₂", "length_ang": 2.331, "bond_order": 0.25, "charge": -0.74, "hydrogen_bonds_accepted": 0, "angle_from_the_leaving_atom": 140}, {"atoms": "In2–O8", "group": "O(P)", "length_ang": 2.089, "bond_order": 0.46, "charge": -1.03, "hydrogen_bonds_accepted": 0, "angle_from_the_leaving_atom": 83}, {"atoms": "In2–O11", "group": "OH₂", "length_ang": 2.329, "bond_order": 0.25, "charge": -0.75, "hydrogen_bonds_accepted": 0, "angle_from_the_leaving_atom": 68}, {"atoms": "In2–O12", "group": "OH", "length_ang": 2.049, "bond_order": 0.6, "charge": -0.99, "hydrogen_bonds_accepted": 0, "angle_from_the_leaving_atom": 87}]}, "the products' complex"], "barrier_at_25_C_kJ_per_mol": {"ωB97M-V": 61.2, "PBE0-D3(BJ)": 67.8, "r²SCAN-D4": 63.9, "LC-ωPBE-D3(BJ)": 67.7, "ωB97M-V in C-PCM": 63.4}}, "net_reaction": {"about": "That bond's reaction with the neutral reagent, between separate molecules in the continuum with no explicit water, each at 1 mol/L but for water, which is pure. The form of [NH2][In]([OH])([OH])<-[OH2] that is used has NH₃(In) and OH(In) in place of the named form's NH₂(In) and OH₂(In), since none was found that is clearly lower by ωB97M-V. Against eight measured equilibria, ωB97M-V's net reactions are 28 kJ/mol (109%) too favourable for the four in which HF replaces a borate's OH, and 6 (47%) off on average for the rest.", "smiles": "O=P(O)(O)O + [NH2][In]([OH])([OH])<-[OH2] >> N + O=P(O)(O)[O][In]([OH])([OH])<-[OH2]", "free_energy_at_25_C_kJ_per_mol": {"ωB97M-V": -9.5, "PBE0-D3(BJ)": -9.2, "r²SCAN-D4": -11.1, "LC-ωPBE-D3(BJ)": -6.4, "CCSD(T)": -8.4, "ωB97M-V in C-PCM": -1.9}, "energy_without_thermal_terms_by_ωB97M-V_kJ_per_mol": -28.3}, "starts_in_the_search": 9471, "series": ["In(OH)₂(H₂O) bound to an element of group V, in which what changes is the group that leaves", "M(OH)₂(H₂O)–NH₂, in which what changes is the element M", "In(OH)₂(H₂O)–NH₂ with each etchant"], "structures_ang": {"the separate cluster": ["N 0.148 1.613 0.487", "In 0.046 -0.521 -0.181", "O 1.278 -0.662 -1.828", "O 0.830 -1.400 1.512", "O -1.914 -0.905 -0.695", "H 1.111 1.894 0.700", "H -0.203 2.255 -0.230", "H 0.738 -0.627 -2.633", "H 0.808 -2.365 1.423", "H -0.407 1.770 1.335", "H -2.436 -1.052 0.109"], "the reactants' complex": ["O 1.705 -1.037 0.435", "In 0.194 0.108 -0.719", "O -1.252 1.570 -1.732", "O 0.301 1.684 0.836", "N 1.845 1.217 -1.774", "O -1.303 -0.906 2.913", "P 0.092 -0.558 3.434", "O 0.444 0.916 3.257", "O 0.070 -0.747 5.053", "O 1.164 -1.495 2.875", "O -0.014 -1.283 -2.281", "O -1.679 0.033 -3.858", "O -1.554 -0.706 0.389", "H 1.483 -1.244 1.426", "H -1.531 1.141 -2.593", "H -1.036 -0.568 -3.371", "H 0.350 1.377 1.823", "H 2.685 1.277 -1.191", "H 2.115 0.754 -2.647", "H 1.907 -1.886 0.012", "H 1.571 2.174 -2.011", "H -2.066 1.713 -1.223", "H -0.444 2.304 0.780", "H -0.401 -2.108 -1.953", "H -1.820 -1.577 0.053", "H -1.223 0.303 -4.670", "H -0.153 -1.653 5.324", "H -1.449 -0.804 1.414"], "saddle 1": ["O 1.176 -0.343 1.552", "In -0.507 0.825 0.588", "O -2.006 1.648 -0.642", "O -1.857 -0.527 1.422", "N 0.139 2.577 1.780", "O -2.174 -2.598 -2.933", "P -1.925 -1.569 -1.881", "O -0.476 -1.289 -1.487", "O -2.584 -0.192 -2.344", "O -2.700 -1.995 -0.548", "O 3.310 0.601 0.064", "O 0.880 0.936 -1.166", "O 0.730 -2.704 0.433", "H 2.037 -0.027 1.191", "H -1.659 2.422 -1.111", "H -1.410 -1.087 2.075", "H -2.400 -1.455 0.266", "H -0.502 3.370 1.672", "H 0.190 2.358 2.780", "H 1.091 -1.287 1.221", "H 1.070 2.895 1.491", "H -2.377 0.584 -1.700", "H 3.972 -0.032 -0.258", "H 3.807 1.404 0.285", "H 0.571 0.089 -1.585", "H 1.819 0.805 -0.887", "H 1.509 -3.144 0.062", "H 0.276 -2.267 -0.340"], "intermediate 1": ["O -0.400 -0.255 2.300", "In -0.961 0.847 0.385", "O -0.985 1.663 -1.758", "O -1.294 -1.150 -0.648", "N -0.590 2.893 1.267", "O 2.296 -1.098 -1.249", "P 2.128 -0.423 0.091", "O 1.153 0.776 0.031", "O 3.587 0.218 0.408", "O 1.760 -1.347 1.252", "O 0.238 -0.502 -2.826", "O -2.993 1.018 0.777", "O -0.110 -3.175 0.652", "H -1.045 -0.933 2.559", "H -0.537 0.978 -2.322", "H 0.221 -3.857 0.050", "H 3.638 0.633 1.285", "H -1.882 1.760 -2.116", "H -1.459 3.387 1.487", "H 0.444 -0.745 2.053", "H -0.050 2.829 2.135", "H 1.077 -0.729 -2.329", "H -0.897 -1.936 -0.176", "H 0.333 -0.846 -3.726", "H -3.451 0.230 0.448", "H -0.844 -1.112 -1.526", "H -0.056 3.486 0.625", "H 0.679 -2.610 0.874"], "saddle 2": ["O 3.281 -0.555 -1.016", "In 1.330 -0.361 -0.387", "O 1.850 1.176 1.226", "O 0.711 -1.879 -1.948", "N 0.822 -1.800 1.202", "O -1.714 2.382 -0.275", "P -1.270 1.063 -1.082", "O -2.043 1.085 -2.377", "O 0.274 1.191 -1.324", "O -1.469 -0.169 -0.205", "O -0.430 2.248 2.118", "O -1.452 -0.198 2.424", "O -1.059 -1.032 -3.732", "H 3.846 0.055 -0.518", "H 2.341 0.808 1.978", "H 0.041 -1.562 -2.631", "H 1.476 -2.200 -2.452", "H 1.642 -2.055 1.759", "H 0.114 -1.403 1.836", "H 0.436 -2.663 0.808", "H -1.271 2.449 0.611", "H -2.314 -0.410 2.812", "H 1.046 1.626 1.612", "H -0.875 1.422 2.448", "H -1.583 -0.192 1.431", "H -0.473 2.903 2.831", "H -1.493 -0.246 -3.299", "H -1.767 -1.684 -3.850"], "intermediate 2": ["O 3.194 -0.516 -0.976", "In 1.219 -0.368 -0.371", "O 1.739 1.139 1.267", "O 0.718 -1.869 -1.996", "N 0.964 -1.945 1.198", "O -1.565 2.453 -0.300", "P -1.047 1.204 -1.157", "O -1.957 1.103 -2.350", "O 0.456 1.395 -1.496", "O -1.025 -0.052 -0.236", "O -0.506 2.265 2.171", "O -1.616 -0.165 2.374", "O -1.259 -1.172 -3.620", "H 3.724 0.148 -0.510", "H 2.229 0.754 2.011", "H -0.034 -1.615 -2.616", "H 1.483 -2.056 -2.563", "H 1.832 -2.137 1.707", "H 0.261 -1.647 1.882", "H 0.643 -2.830 0.795", "H -1.169 2.501 0.612", "H -2.563 -0.272 2.545", "H 0.951 1.604 1.665", "H -0.997 1.454 2.467", "H -1.519 -0.163 1.385", "H -0.564 2.919 2.884", "H -1.598 -0.331 -3.206", "H -1.995 -1.800 -3.566"], "saddle 3": ["O 2.611 -1.080 -0.166", "In 0.474 -0.378 0.295", "O 1.183 1.010 1.672", "O 0.081 -1.807 -1.344", "N 1.881 1.080 -1.778", "O -2.712 1.778 1.036", "P -2.178 0.630 0.059", "O -3.311 0.299 -0.879", "O -0.881 1.128 -0.640", "O -1.668 -0.561 0.916", "O -0.791 2.405 2.744", "O 0.640 -2.211 1.675", "O -2.261 -1.573 -2.514", "H 3.225 -0.912 0.570", "H 1.801 0.593 2.290", "H -0.803 -1.697 -1.825", "H 0.772 -1.825 -2.026", "H 1.145 0.943 -2.474", "H 1.712 1.994 -1.351", "H 2.758 1.166 -2.300", "H 2.751 -0.350 -0.815", "H -0.002 -2.190 2.405", "H -0.020 1.859 2.396", "H -2.019 2.045 1.717", "H 1.510 -2.316 2.095", "H -0.981 2.048 3.625", "H -2.725 -0.874 -1.975", "H -2.193 -1.204 -3.408"], "the products' complex": ["O 0.450 2.583 1.044", "In 0.694 0.303 1.160", "O 2.539 0.198 2.073", "O 0.647 -1.950 0.966", "N -3.064 0.338 0.054", "O -0.573 2.443 -1.360", "P -0.193 1.070 -1.881", "O 0.858 0.406 -0.948", "O -1.359 0.137 -2.149", "O 0.541 1.217 -3.317", "O -0.870 -2.374 -1.205", "O -1.184 0.286 2.027", "O 3.378 -2.146 1.020", "H 1.306 3.040 1.029", "H 3.021 1.033 1.973", "H 1.581 -2.245 0.828", "H 0.117 -2.183 0.151", "H -2.529 0.248 -0.844", "H -3.725 -0.439 0.149", "H 0.057 2.695 0.119", "H -3.585 1.220 0.060", "H -1.733 -2.759 -0.991", "H 3.245 -1.233 1.393", "H -1.070 -1.473 -1.574", "H -2.366 0.322 0.859", "H -1.309 -0.555 2.494", "H 1.297 1.828 -3.303", "H 3.828 -2.011 0.173"], "saddle 4": ["O -1.429 0.224 -1.880", "In -0.906 0.099 0.392", "O -0.780 -1.160 2.377", "O -1.476 -2.064 -0.261", "N 0.098 1.514 2.650", "O 1.887 1.527 -1.358", "P 2.116 0.072 -0.987", "O 1.108 -0.380 0.112", "O 3.573 -0.062 -0.279", "O 2.175 -0.906 -2.137", "O -0.272 2.276 -0.140", "O -2.774 0.750 0.928", "O -0.163 -2.033 -2.613", "H -1.071 1.020 -2.305", "H -0.109 -1.862 2.356", "H 0.770 -1.682 -2.493", "H 3.699 0.566 0.452", "H -0.381 -0.426 2.888", "H -0.447 1.798 3.468", "H -1.024 -0.541 -2.364", "H 1.063 1.391 2.965", "H 0.576 2.128 -0.675", "H -1.228 -2.744 0.386", "H -0.898 2.734 -0.723", "H -3.039 0.306 1.747", "H -0.994 -2.291 -1.097", "H 0.102 2.312 2.011", "H -0.175 -2.566 -3.422"]}, "run_times": ["search by a learned potential (OrbMol-v2) plus a model of solvation (28 atoms): 987 s on 32 vCPUs (AMD EPYC).", "convergence of saddles, with the descents to their ends, by B3LYP-D4 in C-PCM water, in PySCF, 6 runs (28 atoms): 733 to 1,354 s each on 16 vCPUs (AMD EPYC).", "relaxation of the lowest candidates by B3LYP-D4 in C-PCM water, in PySCF, 7 runs (28 atoms): 417 to 1,841 s each on 16 vCPUs (AMD EPYC, Intel Xeon).", "search by a learned potential (OrbMol-v2) plus a model of solvation, 9 runs (11 to 28 atoms): 42 to 1,519 s each on 16 vCPUs (AMD EPYC, Intel Xeon).", "vibrations by B3LYP-D4 in C-PCM water, in PySCF, 9 runs (28 atoms): 487 to 1,132 s each on 32 vCPUs (AMD EPYC, Intel Xeon).", "def2-TZVPD single points in PySCF, in four functionals in SMD water, and in ωB97M-V also in C-PCM and a vacuum, 12 runs (28 atoms): 652 to 949 s each on 8 vCPUs (AMD EPYC, Intel Xeon).", "relaxation of the lowest candidates by B3LYP-D4 in C-PCM water, in PySCF, 5 runs (4 to 17 atoms): 19 to 276 s each on 4 vCPUs (AMD EPYC, Intel Xeon).", "vibrations by B3LYP-D4 in C-PCM water, in PySCF, 3 runs (4 to 11 atoms): 12 to 174 s each on 4 vCPUs (AMD EPYC).", "vibrations by B3LYP-D4 in C-PCM water, in PySCF, 3 runs (15 to 17 atoms): 212 to 230 s each on 16 vCPUs (AMD EPYC).", "def2-TZVPD single points in PySCF, in four functionals in SMD water, and in ωB97M-V also in C-PCM and a vacuum, 6 runs (4 to 17 atoms): 14 to 358 s each on 4 vCPUs (AMD EPYC, Intel Xeon).", "search by a learned potential (OrbMol-v2) plus a model of solvation, 2 runs (4 to 8 atoms): 14 to 161 s each on 4 vCPUs (AMD EPYC).", "relaxation of the lowest candidates by B3LYP-D4 in C-PCM water, in PySCF (15 atoms): 216 s on 8 vCPUs (AMD EPYC)."]}